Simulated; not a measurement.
{"formula": "C8H12Ag2N4O6S", "space_group": "C2/c", "property": "band gap", "method": {"name": "HSE06, without phonons or spin–orbit coupling, but for the values that name the coupling", "program": "dft", "known_error": "In our tests on 80 compounds of Cu or Ag, HSE06 missed the measured gap by 0.35 eV on average, and was usually too narrow."}, "notes": ["HSE06's band edges were sought on its k-mesh, at points where the ground state's bands lie at or near their edges, and where its own levels pointed to a narrower gap. So a place that symmetry doesn't fix is usually taken from those bands, and is only rough.", "Coordinates of k are in the reciprocal axes of the conventional cell."], "values": {"band_gap_eV": 2.65, "gap_type": "indirect", "valence_top_at": "Γ", "conduction_bottom_at": "zone-boundary point k = (0.5, 0.5, −0.5)", "least_direct_gap_eV": 2.79, "least_direct_gap_at": "near k = (0.29, 0.26, −0.18)", "band_gap_with_spin_orbit_eV": 2.64}, "structure": {"cell": {"a": 11.177, "b": 8.682, "c": 13.687, "beta": 105.69}, "sites": [["Ag", "8f", 0.0829, 0.1418, 0.4987], ["C", "8f", 0.1026, 0.319, 0.9129], ["C", "8f", 0.113, 0.395, 0.0753], ["C", "8f", 0.201, 0.4155, 0.912], ["C", "8f", 0.2106, 0.4926, 0.0741], ["O", "8f", 0.0597, 0.0657, 0.1872], ["O", "8f", 0.0952, 0.2624, 0.3188], ["O", "8f", 0.1719, 0.7837, 0.2144], ["N", "8f", 0.0595, 0.3078, 0.9948], ["N", "8f", 0.2446, 0.0015, 0.507], ["H", "8f", 0.0589, 0.2493, 0.8475], ["H", "8f", 0.0768, 0.3866, 0.141], ["H", "8f", 0.1396, 0.1113, 0.7119], ["H", "8f", 0.2381, 0.4197, 0.8468], ["H", "8f", 0.2561, 0.2092, 0.7066], ["H", "8f", 0.2542, 0.4364, 0.6389], ["S", "4e", 0, 0.1635, 0.25]], "relaxed_in": "r²SCAN+rVV10", "starting_structure": "a measured one from the Crystallography Open Database"}, "ground_state": {"method": "r²SCAN+rVV10", "program": "dft", "energy_above_hull_meV_per_atom": 245, "band_gap_eV": 1.45, "magnetic_order": "none"}, "notes_on_the_results": {"notes": ["The gap with spin–orbit coupling is HSE06's, less the 0.01 eV that the coupling takes from the gap in r²SCAN on this structure.", "The remaining notes are on the crystal's structure and ground state.", "Its volume ends 5% smaller than in the measured structure from which it began. The calculation leaves out thermal and zero-point expansion."]}, "run_times": {"this_property": ["HSE06 single point with band energies (66 atoms, 30 k-points, bands at 5 k-points): 54 s on 32 vCPUs (AMD EPYC).", "r²SCAN single point, 2 runs (66 atoms): 8 s (16 k-points) and 17 s (72 k-points) on 16 vCPUs (AMD EPYC).", "r²SCAN single point with band energies, 3 runs (66 atoms, 16 k-points): from 10 s (bands at 17 k-points) to 27 s (bands at 49 k-points) on 16 vCPUs (AMD EPYC), summing to 57 s.", "r²SCAN+SOC single point with band energies (66 atoms, 16 k-points, with a search for the band edges over many further k-points): 34 s on 16 vCPUs (AMD EPYC).", "Together these used 60 vCPU-minutes.", "Of these, the runs added for a study of the band edges with spin–orbit coupling (methods run: r²SCAN, r²SCAN+SOC) used 31 vCPU-minutes.", "A calculation may also rest on runs that weren't added for it."]}}